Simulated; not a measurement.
{"formula": "Sr2Pd2Ag3", "space_group": "C2/m", "property": "electric field gradients and quadrupole couplings", "method": {"name": "r²SCAN", "program": "our DFT code", "known_error": "In our tests on 74 crystals, 83 quadrupole couplings of various elements lay typically 10% from the measured ones, and within 25% four times in five, though small ones can be far off."}, "notes": ["The gradients are for atoms at rest. Vzz is the tensor's principal value of largest size. A coupling is the size of eQVzz/h, for the isotope's tabulated quadrupole moment Q (Stone, IAEA, INDC(NDS)-0833, 2021). A site's number counts its element's sites in the structure's order.", "The gradient at Pd is what is left of large parts that cancel. In our repeats of gradients over 0.3 × 10²¹ V/m² that passed our other checks, our DFT code's and VASP's sizes differed by over a quarter at 3 of 36 sites of Pd and 12 of 55 of Pt."], "caution": "Some of these results are doubtful; see the notes after them.", "structure": {"cell": {"a": 10.355, "b": 4.279, "c": 7.247, "beta": 99.49}, "sites": [["Sr", "4i", 0.3766, 0, 0.6691], ["Pd", "4i", 0.0866, 0, 0.662], ["Ag", "2a", 0, 0, 0], ["Ag", "4i", 0.3103, 0, 0.1049]], "relaxed_in": "r²SCAN", "starting_structure": "a calculated one from the Alexandria database"}, "values": {"sites": {"Sr": {"Vzz_1e21_V_per_m2": 2.62, "asymmetry": 0.83, "isotope": "87Sr", "quadrupole_coupling_size_MHz": 19.3, "highest_NQR_line_MHz": 3.03}, "Pd": {"Vzz_1e21_V_per_m2": -10.3, "asymmetry": 0.76, "Vzz_axis": "at 16° to its shortest bond (to Pd)", "isotope": "105Pd", "quadrupole_coupling_size_MHz": 165, "highest_NQR_line_MHz": 45.3}, "Ag1": {"Vzz_1e21_V_per_m2": -11.5, "asymmetry": 0.11}, "Ag2": {"Vzz_1e21_V_per_m2": 9.04, "asymmetry": 0.37}}}, "ground_state": {"method": "r²SCAN", "program": "our DFT code", "energy_above_hull_meV_per_atom": 60, "magnetic_order": "none"}, "notes_on_the_results": {"notes": ["By Löwdin's projections, Pd's d orbitals hold 9.48 electrons, and dxy + dx²−y² − (dxz + dyz)/2 − dz² is +0.03, with z along the axis of Vzz. These counts move charge from anions to cations, so they compare only between sites with like neighbours, and to about 0.03 electron. A positive imbalance makes Vzz more positive, but uneven p orbitals, which aren't counted, often outweigh it.", "At Sr, Ag1 and Ag2, a coarser mesh of k-points may change the gradient by up to a quarter, or by 0.04 × 10²¹ V/m² where it is small.", "Where the asymmetry is near 1, Vzz's sign and axis say little."]}, "run_times": {"this_property": ["Our DFT code, r²SCAN single point with electric field gradients, 2 runs (7 atoms): 22 s (1,296 k-points) and 29 s (2,916 k-points) on 16 vCPUs (AMD EPYC).", "Our DFT code, r²SCAN single point (7 atoms, 576 k-points): 13 s on 16 vCPUs (AMD EPYC).", "Together these used 17 vCPU-minutes."]}}